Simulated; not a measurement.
{"formula": "CaY2Al6", "space_group": "P6/mmm", "property": "optical response and colour of a metal", "method": {"name": "r²SCAN", "program": "dft", "known_error": "In our tests on 21 metals, its reflectance near 633 nm missed the measured one by 4 percentage points in the median, but by 19 to 28 in copper, TiN and AuAl₂, and in an earlier test by 38 in VN."}, "notes": ["The spectrum is that of independent particles, without local fields or spin–orbit coupling. The free electrons' damping isn't calculated, but taken as 0.1 eV. The transitions between bands are smeared by 0.1 eV, and their lifetimes, which would smooth peaks and dips, are left out.", "A reflectance is a flat surface's at normal incidence, and the colour is that of its mirror reflection in daylight. They and ε are means over polarisations. The film is free-standing and has that mean ε, and the sunlight is AM1.5G. The sphere is far smaller than the wavelength, and a value for a range is a mean over photon energy.", "The lowest plasmon is taken as the first energy at which ε₁ rises through zero with an ε₂ under 2, or under 5 if that zero is sharp. The strongest peak of energy loss can lie far higher. Over 8 eV ε₁ often grazes zero, so the plasmon can be many eV wide, and another zero could have counted. Its energy hasn't been tested against measurement."], "structure": {"cell": {"a": 7.886, "c": 3.584}, "sites": [["Ca", "1a", 0, 0, 0], ["Y", "2c", "1/3", "2/3", 0], ["Al", "6k", 0.3349, 0, 0.5]], "relaxed_in": "r²SCAN", "starting_structure": "a calculated one from the Alexandria database"}, "values": {"unscreened_plasma_energy_of_free_electrons_eV": 4.59, "least_unscreened_plasma_energy_over_polarisations_eV": 4.05, "polarisation_of_plasmon_and_onset": "along c", "lowest_plasmon_eV": 14.1, "interband_onset_eV": null, "reflectance_percent": {"450 nm": 56, "550 nm": 54, "633 nm": 53, "650 nm": 53}, "permittivity_at_633_nm": {"ε1": 4.5, "ε2": 23}, "interband_ε2": {"0.5 eV": 32, "0.75 eV": 28, "1 eV": 23, "1.25 eV": 17, "1.5 eV": 19, "2 eV": 23, "3 eV": 15, "5 eV": 5.7}, "colour_CIELAB": {"L*": 79, "a*": 0, "b*": -2, "C*": 2}, "sunlight_absorbed_by_an_opaque_piece_percent": 43, "daylight_through_a_10_nm_film_percent": 20, "width_of_hyperbolic_range_eV": 0.0, "absorption_of_a_small_sphere_in_water_um2_per_um3": {"400 to 700 nm": 13, "700 to 1350 nm": 6.1}, "mean_interband_ε2_from_800_to_2500_nm": 23}, "ground_state": {"method": "r²SCAN", "program": "dft", "energy_above_hull_meV_per_atom": 64, "magnetic_order": "none"}, "notes_on_the_results": {"notes": ["The free electrons' plasma energy is 4.59 eV (4.1 across c and 5.5 along c). The plasmon is given for light polarised along c, where the crystal conducts best. That polarisation's ε₁ first rises through zero at 1.64 eV, but with an ε₂ of 18 that is too damped to count as a plasmon. The lowest zero that is sharp, or has little loss, is the plasmon at 14.10 eV.", "Up to 8 eV, the mean ε₂ of the transitions between bands has a local peak of 23 at 2.0 eV. For light polarised along c, the ε₂ of the transitions between bands is already over 1 at 0.3 eV, the lowest energy that is looked at, so no onset is given. A clear window, in which it stays under 1 just above the plasmon, is looked for only where the plasmon lies under 5 eV.", "At 633 nm, depending on the polarisation, it reflects 52% across c and 56% along c, a contrast of 3 points by the unrounded values.", "The absorption of a small sphere of it in water has no strong, clear peak between 0.5 and 5 eV, but rises to 84 μm² per μm³ by 5 eV. The sphere's plasmon needs ε₁ near −3.5 and a small ε₂.", "From 2.84 eV to 3.33 eV, ε₁ is negative for one polarisation and positive for another, and that is the widest of several such stretches. But to count as hyperbolic it has to be larger in size than ε₂ in both, and no such range is 0.05 eV wide. Within that stretch it comes nearest at 3.20 eV, where ε is 1.9 + 17i across c and −7.7 + 11i along c."]}, "run_times": {"this_property": ["r²SCAN single point with independent-particle optics (9 atoms, 432 k-points, 98 bands, k·p interpolation between the k-points): 60 s on 4 vCPUs (AMD EPYC)."]}}